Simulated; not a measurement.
{"property": "charge levels of a point defect", "host": "β-Si₃N₄", "formula": "Si3N4", "space_group": "P6_3/m", "defect": "a vacancy of N", "symbol": "v_N", "method": "The defects' values and the gaps are calculated by DFT, and not measured. The main ones are the hybrid HSE06's, with PBE0's and r²SCAN's beside them where those were obtained. The program is the DFT code, a plane-wave PAW code, at 420 eV, with one mean-value k-point in each supercell. In every functional the cell is held at r²SCAN's lattice, and the host's sites and the distances between them are r²SCAN's. At each charge r²SCAN relaxed many starts in the small cell (sites, bonds made or broken, spins and random moves), and the best of those in the main cell. HSE06 then relaxed the best few at the charges that might be stable, with further starts where a carrier might settle on one atom. PBE0, whose gap is wider, relaxed HSE06's lowest states again. Charged cells have Kumagai and Oba's correction (Phys. Rev. B 89, 195205), by our own code, with the static permittivity. Band edges are the perfect crystal's in the same functional, a hybrid's from a coarse mesh plus r²SCAN's change to a fine one, and they aren't shifted to the measured gap. As a check of the size, r²SCAN's lowest structures were relaxed again in the large cell. There is no spin–orbit coupling, dispersion term or vibrational energy. Each run's spin is collinear and fixed. Open shells with no net spin were tried only on dangling bonds in a covalent crystal, or where some moments had turned over by themselves. Holes on separate anions were mostly tried only with parallel spins, so their net spin is undecided.", "known_error": "Against 60 measured levels of pairs, most of them in Si and none a deep one in an oxide, this method's HSE06 missed by 0.09 eV on average and by at most 0.42, so close levels or spins may be in the wrong order, and 14 of the 60 came out metastable or at or beyond a band's edge. Against 18 measured binding energies HSE06 missed by 0.21 eV on average and by at most 0.74, nearly always binding too strongly. Other functionals' values weren't checked against measurements. Levels in wide-gap oxides and nitrides are probably less sure, since they move with the share of exact exchange. The large cell moved about 95% of r²SCAN's levels and bindings by 0.09 eV or less, though it tends to move a layered host's further. Searching 61 defects again, with three times the random moves, found a lower state in HSE06 for 5 of them, by 0.2 to 0.5 eV, and at 7 of 183 stable charges.", "definitions": "Each charge has the lowest sites, shape and spin that were found for it, so a level may join states on unlike sites. Levels are thermodynamic. Stable charges, structures and unlabelled values are HSE06's. A level at or just beyond an edge is of a localised state, and may lie inside the real gap, above all where HSE06's is too narrow. Another functional's values are for the same charges, from its own valence band, and may lie outside its own gap. They're left out where no such state was obtained in it, or its lowest isn't counted. A state isn't counted if a carrier has over 30% of its weight spread on the far half of the atoms, so shallow, hydrogen-like levels are missing, and such a donor or acceptor shows as charged across the gap. Nor is one in which the host breaks down at an extreme charge, by joining its anions with more holes than the parts bring or by further atoms leaving their sites, though most that have a milder charge's shape do count, as do most pairs with v_O at +2. Such states weren't searched in full. A state's energy is its cell's less the perfect cell's, with its electrons exchanged at the valence band's top and no reservoir for its atoms. Its nearest atoms are in Å from its middle. An atom's moment is the spin in its share of the cell, which can be a neighbour's dangling bond's. A small v is a vacancy.", "notes_with_values_in_HSE06_unless_they_name_another_method": [], "band_gap_eV": {"HSE06": 5.78, "PBE0": 6.54, "r2SCAN": 4.99}, "stable_charges_in_HSE06": [3, 1, 0, -1, -2, -3], "charge_transition_levels": [{"transition": "(+3/+1)", "above_valence_band_eV": {"HSE06": 0.55, "PBE0": 0.94, "r2SCAN": -0.11, "r2SCAN_in_the_large_cell": -0.09}, "below_conduction_band_in_HSE06_eV": 5.22}, {"transition": "(+1/0)", "above_valence_band_eV": {"HSE06": 2.85, "PBE0": 3.23, "r2SCAN": 2.21, "r2SCAN_in_the_large_cell": 2.21}, "below_conduction_band_in_HSE06_eV": 2.93}, {"transition": "(0/-1)", "above_valence_band_eV": {"HSE06": 3.01, "PBE0": 3.39, "r2SCAN": 2.47, "r2SCAN_in_the_large_cell": 2.47}, "below_conduction_band_in_HSE06_eV": 2.77}, {"transition": "(-1/-2)", "above_valence_band_eV": {"HSE06": 5.05, "PBE0": 5.44, "r2SCAN": 4.34, "r2SCAN_in_the_large_cell": 4.34}, "below_conduction_band_in_HSE06_eV": 0.73}, {"transition": "(-2/-3)", "above_valence_band_eV": {"HSE06": 5.42, "PBE0": 5.81, "r2SCAN": 4.84, "r2SCAN_in_the_large_cell": 4.86}, "below_conduction_band_in_HSE06_eV": 0.36}], "levels_of_metastable_charges_between": [{"transition": "(+3/+2)", "above_valence_band_eV": {"HSE06": 1.06, "PBE0": 1.45, "r2SCAN": 0.28, "r2SCAN_in_the_large_cell": 0.32}, "below_conduction_band_in_HSE06_eV": 4.71}, {"transition": "(+2/+1)", "above_valence_band_eV": {"HSE06": 0.05, "PBE0": 0.43, "r2SCAN": -0.51, "r2SCAN_in_the_large_cell": -0.51}, "below_conduction_band_in_HSE06_eV": 5.73}], "states": [{"method": "HSE06", "charge": 3, "stable_for_fermi_levels_eV": [0.0, 0.55], "net_spin_μB": 0, "structure": "A 3-fold site of N is empty.", "energy_eV": {"HSE06": 385.576}, "of_which_Kumagai_Oba_correction_eV": 1.686, "nearest_atoms": ["Si -0.27 -2.42 0.00", "Si -1.96 1.44 0.00", "Si 2.23 0.98 0.00"]}, {"method": "HSE06", "charge": 2, "stable_for_fermi_levels_eV": null, "net_spin_μB": 1, "structure": "A 3-fold site of N is empty. Its largest moments, in μB, are 0.21 on Si, 0.21 on Si and 0.19 on Si.", "energy_eV": {"HSE06": 386.638}, "of_which_Kumagai_Oba_correction_eV": 0.729}, {"method": "HSE06", "charge": 1, "stable_for_fermi_levels_eV": [0.55, 2.85], "net_spin_μB": 0, "structure": "A 3-fold site of N is empty.", "energy_eV": {"HSE06": 386.685}, "of_which_Kumagai_Oba_correction_eV": 0.16, "nearest_atoms": ["Si -1.38 1.04 0.00", "Si -0.22 -1.72 0.00", "Si 1.60 0.68 0.00"], "next_state_found": {"method": "HSE06", "higher_by_eV": {"HSE06": 0.03}, "net_spin_μB": 0, "structure": "A 3-fold site of N is empty. Of the host's other atoms, these have drawn together: Si–Si from 3.00 to 2.52 Å and Si–N from 3.11 to 1.94 Å."}}, {"method": "HSE06", "charge": 0, "stable_for_fermi_levels_eV": [2.85, 3.01], "net_spin_μB": 1, "structure": "A 3-fold site of N is empty. Its largest moments, in μB, are 0.44 on Si, 0.10 on Si and 0.10 on Si.", "energy_eV": {"HSE06": 389.53}, "of_which_Kumagai_Oba_correction_eV": 0, "nearest_atoms": ["Si -1.31 0.85 0.00", "Si -0.32 -1.53 0.00", "Si 1.67 0.73 0.00"], "next_state_found": {"method": "HSE06", "higher_by_eV": {"HSE06": 0.03}, "net_spin_μB": 1, "structure": "A 3-fold site of N is empty. Its largest moments, in μB, are 0.29 on Si and 0.28 on Si."}}, {"method": "HSE06", "charge": -1, "stable_for_fermi_levels_eV": [3.01, 5.05], "net_spin_μB": 0, "structure": "A 3-fold site of N is empty. Of the host's other atoms, these have drawn together: Si–Si from 3.05 to 2.52 Å and Si–Si from 3.05 to 2.53 Å.", "energy_eV": {"HSE06": 392.536}, "of_which_Kumagai_Oba_correction_eV": 0.255, "nearest_atoms": ["Si -1.15 0.51 0.00", "Si 0.68 -0.32 1.52", "Si 0.68 -0.33 -1.53"], "next_state_found": {"method": "HSE06", "higher_by_eV": {"HSE06": 0.16}, "net_spin_μB": 0, "structure": "A 3-fold site of N is empty. Of the host's other atoms, these have drawn together: Si–Si from 3.05 to 2.50 Å."}}, {"method": "HSE06", "charge": -2, "stable_for_fermi_levels_eV": [5.05, 5.42], "net_spin_μB": 1, "structure": "A 3-fold site of N is empty. Of the host's other atoms, these have drawn together: Si–Si from 3.05 to 2.47 Å and Si–Si from 3.05 to 2.47 Å. Its largest moments, in μB, are 0.23 on Si, 0.19 on Si and 0.18 on Si.", "energy_eV": {"HSE06": 397.582}, "of_which_Kumagai_Oba_correction_eV": 0.923, "nearest_atoms": ["Si -1.12 0.61 0.00", "Si 0.66 -0.38 -1.39", "Si 0.67 -0.37 1.39"], "next_state_found": {"method": "HSE06", "higher_by_eV": {"HSE06": 0.02}, "net_spin_μB": 1, "structure": "A 3-fold site of N is empty. Of the host's other atoms, these have drawn together: Si–Si from 3.05 to 2.39 Å and Si–Si from 3.05 to 2.39 Å. Its largest moments, in μB, are 0.38 on Si, 0.10 on Si and 0.10 on Si."}}, {"method": "HSE06", "charge": -3, "stable_for_fermi_levels_eV": [5.42, 5.78], "net_spin_μB": 0, "structure": "A 3-fold site of N is empty. Of the host's other atoms, these have drawn together: Si–Si from 3.05 to 2.46 Å and Si–Si from 3.05 to 2.46 Å.", "energy_eV": {"HSE06": 402.999}, "of_which_Kumagai_Oba_correction_eV": 1.995, "nearest_atoms": ["Si -0.06 -1.33 0.00", "Si 0.04 0.78 -1.25", "Si 0.03 0.79 1.25"], "next_state_found": {"method": "HSE06", "higher_by_eV": {"HSE06": 0.45}, "net_spin_μB": 0, "structure": "A 3-fold site of N is empty. Of the host's other atoms, these have drawn together: Si–Si from 3.00 to 2.48 Å, Si–Si from 3.00 to 2.48 Å and Si–Si from 3.00 to 2.48 Å."}}, {"method": "HSE06", "charge": -4, "stable_for_fermi_levels_eV": null, "net_spin_μB": 1, "structure": "A 3-fold site of N is empty. Of the host's other atoms, these have drawn together: Si–Si from 3.05 to 2.37 Å, Si–Si from 3.05 to 2.37 Å and Si–Si from 2.91 to 2.33 Å. Its largest moments, in μB, are 0.26 on Si, 0.16 on Si and 0.16 on Si.", "energy_eV": {"HSE06": 408.989}, "of_which_Kumagai_Oba_correction_eV": 3.47}], "search": {"charges_tried": [-5, -4, -3, -2, -1, 0, 1, 2, 3, 4, 5], "r2SCAN_relaxations_in_the_small_cell": 696, "r2SCAN_relaxations_in_the_main_cell": 46, "HSE06_relaxations": 23}, "host_crystal": {"lattice": "relaxed in r²SCAN", "primitive_cell_Å": ["0.0000 0.0000 -2.9056", "3.8027 -6.5865 0.0000", "-7.6055 0.0000 0.0000"], "atoms_Å": ["Si -4.0126 -3.9121 -2.1792", "Si 0.2099 -2.6744 -0.7264", "Si 1.3817 -5.4311 -0.7264", "Si -5.1844 -1.1554 -2.1792", "Si -2.2112 -1.5190 -2.1792", "Si -1.5916 -5.0676 -0.7264", "N -3.8027 -2.1955 -2.1792", "N 0.0000 -4.3910 -0.7264", "N -2.4278 -4.6168 -2.1792", "N -1.3750 -1.9697 -0.7264", "N -4.8211 -4.4109 -0.7264", "N 1.0184 -2.1756 -2.1792", "N 1.4094 -6.3806 -2.1792", "N -5.2121 -0.2059 -0.7264"], "static_permittivity_in_r2SCAN_xx_yy_zz": [7.7, 7.7, 7.7], "supercells": {"small": {"atoms": 84, "nearest_image_Å": 9.6}, "main": {"atoms": 168, "nearest_image_Å": 13.2, "matrix": [[0, 2, 1], [0, 1, -1], [-4, -1, 0]], "k_point": [0.105, -0.188, -0.292]}, "large": {"atoms": 336, "nearest_image_Å": 16.3}}}, "run_times": ["search of many r²SCAN relaxations, four at a time, in the small cell, 11 runs (83 atoms): 526 to 1,183 s each on 16 vCPUs (AMD EPYC).", "r²SCAN relaxation, in the main cell, 47 runs: 39 to 167 s each on 8 vCPUs (AMD EPYC).", "HSE06 band edges, in the primitive cell (14 atoms): 13 s on 32 vCPUs (AMD EPYC).", "r²SCAN band edges, in the primitive cell, 2 runs (14 atoms): 4 to 16 s each on 32 vCPUs (AMD EPYC).", "HSE06 relaxation, in the main cell, 24 runs: 5 to 16 s each on one H100.", "r²SCAN relaxation, in the large cell: 35 s on 32 vCPUs (AMD EPYC).", "r²SCAN relaxation, in the large cell, 8 runs: 5 to 9 s each on one H100.", "PBE0 relaxation, in the main cell, 9 runs: 5 to 9 s each on one H100.", "PBE0 band edges, in the primitive cell (14 atoms): 11 s on 32 vCPUs (AMD EPYC)."]}